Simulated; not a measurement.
{"title": "Sn in place of Si, by its depth in H-covered 4H-SiC(0001)", "sort": "surface segregation", "process": "epitaxy on 4H-SiC from the vapour, or its doping, pretreatment or contamination", "equation": "Sn (deep) + Si (shallow) → Sn (shallow) + Si (deep)", "surface": "H-covered 4H-SiC(0001): the face that ends in Si. Each dangling bond bears H.", "series": [{"series": "surface segregation, as the dopant changes (its sublattice: Si sites; crystal: 4H-SiC; face: (0001); cover: H)", "what_changes": "the dopant", "here": "Sn"}, {"series": "surface segregation, as the face changes (dopant: Sn; its sublattice: Si sites; crystal: 4H-SiC; cover: H)", "what_changes": "the face", "here": "(0001)"}], "method": {"slab": "The slab has 10 atomic layers, and was built at the bulk's r²SCAN+rVV10 lattice constants. Its lowest two layers are held, as is the underside's ending of H. The top's reconstruction and cover were chosen, and weren't tested against others. The dopant was relaxed from the lattice's sites. No other form, such as an interstitial, was searched for. For this record DFT relaxed all but the 36 held atoms of the slab's 144 (SnSi₅₉C₆₀H₂₄), in a periodic cell of 10.65 by 10.65 Å at 120° (0.98 nm²) that is 25 Å high.", "dft": "Plane-wave PAW DFT in our DFT code, with a cutoff of 510 eV (around which the plane waves fade out), a 2×2 mesh of k-points shifted from Γ by 0.5 and 0.5 of a step, Gaussian smearing of 0.02 eV and a dipole correction. Structures were converged on r²SCAN+rVV10's own forces, to 0.03 eV/Å unless a doubt says otherwise, by our optimiser, in which a learned potential only chooses the next point. Each energy is then a single point with a search for lower electronic states, magnetic ones included. The values in HSE06-D3(BJ), rev-vdW-DF2, RPBE and ωB97M-V are such single points on r²SCAN+rVV10's structures, and not those methods' own minima or saddles. RPBE has no dispersion term, so can put a state that dispersion binds, as it does a large adsorbed molecule, far too high.", "search": "Each slab was relaxed by DFT from the built lattice, with no search for rebuilt forms, so a lower form may exist."}, "known_errors": ["This sort of step missed our check against measurements. Against 6 measured segregation enthalpies on Si(001) and Ge(001), r²SCAN+rVV10 was off by 0.29 eV on average (53% of their mean size), and too low in 4. On the same structures the error was 0.30 eV (53%) in HSE06-D3(BJ), 0.26 eV (47%) in rev-vdW-DF2, 0.28 eV (51%) in RPBE. Of 9 differences over 0.3 eV between those cases, r²SCAN+rVV10 had the right sign in 8, and was off by 0.39 eV (72%) on average. The references are all one laboratory's, from growth that may not have reached equilibrium, and no compound was checked.", "On our structures, mostly of non-metals, VASP's single points repeated 133 of r²SCAN+rVV10's barriers to 0.008 eV on average (1% of their mean size), and 159 reaction energies to 0.012 eV (1%). A finer k-mesh moved such values by under 0.01 eV on average (under 1%), and by 0.17 eV at most.", "Segregation energies can depend more on the k-mesh than that average, where the dopant gives a carrier. A dopant can also give its carrier to the surface's own states, and its energy then needn't have levelled off by the deep reference's layer.", "Energies are electronic ones, extrapolated to no smearing, with no zero-point, thermal or entropy terms and no spin–orbit coupling. They hold for this slab and coverage, and the slab's size wasn't varied for this case."], "values": [{"quantity": "segregation energy to the top atomic layer", "definition": "The neutral slab's energy with the Sn atom there, less that with it in the fifth atomic layer, so it's negative where the shallower site is favoured. There is one Sn atom to 98 Å² of the face, so neither state is the dilute bulk's. The polytype's hexagonal and cubic sites alternate with depth, so a value may include their difference. In a covered site the Sn atom starts bonded to that site's H.", "eV": {"r²SCAN+rVV10": -0.64, "HSE06-D3(BJ)": -0.59, "rev-vdW-DF2": -0.64, "RPBE": -0.63, "ωB97M-V": -0.64}, "agreement": "The slab's 4 methods with dispersion agree on the sign, and span 0.05 eV, or 8% of r²SCAN+rVV10's value. RPBE, without dispersion, has the same sign as r²SCAN+rVV10."}, {"quantity": "segregation energy to the third atomic layer", "definition": "As for the value before, at this site.", "eV": {"r²SCAN+rVV10": -0.16, "HSE06-D3(BJ)": -0.14, "rev-vdW-DF2": -0.15, "RPBE": -0.17, "ωB97M-V": -0.15}, "agreement": "The slab's 4 methods with dispersion agree on the sign, and span 0.02 eV, or 12% of r²SCAN+rVV10's value. RPBE, without dispersion, has the same sign as r²SCAN+rVV10."}], "states": {"about": "All of these are r²SCAN+rVV10's, unless a key names another method. An atom's number is its place in the cell, and a bonded neighbour is any atom within about 1.3 times the sum of the covalent radii, which at a saddle can be a mere contact. A slab's gap and edges are those of the whole thin slab at its k-points, surface states and underside included, so they aren't the material's own. Those points omit Γ, so they can overstate even the slab's gap, and serve only to compare states. The dipole is the whole cell's, and is positive where its positive end is on top.", "each": [{"state": "Sn in the top atomic layer", "formula": "SnSi₅₉C₆₀H₂₄", "forms_relaxed_by_dft": 1, "bonded_neighbours_Å": {"Sn5": "H143 1.70, C15 2.12, C19 2.12, C18 2.12, Si3 3.14, Si1 3.14, Si7 3.14, Si4 3.14, Si10 3.14, Si8 3.14"}, "bader_charges_e": {"Sn5": 1.55}, "gap_eV": {"r²SCAN+rVV10": 3.07, "HSE06-D3(BJ)": 3.66}, "band_edges_from_the_vacuum_eV": {"r²SCAN+rVV10": {"highest_filled": -6.07, "lowest_empty": -3.0}, "HSE06-D3(BJ)": {"highest_filled": -6.43, "lowest_empty": -2.77}}, "dipole_e_Å": -1.0, "positions_Å": "Si1 1.76 -0.05 17.76; Si3 -0.93 1.50 17.76; Si4 4.49 1.52 17.76; Sn5 1.77 3.07 18.07; Si7 -0.93 4.65 17.76; Si8 4.49 4.63 17.76; Si10 1.76 6.20 17.76; C15 0.82 1.42 17.15; C18 3.69 3.07 17.15; C19 0.82 4.73 17.15; H143 1.77 3.07 19.77"}, {"state": "Sn in the third atomic layer", "formula": "SnSi₅₉C₆₀H₂₄", "forms_relaxed_by_dft": 1, "bonded_neighbours_Å": {"Sn27": "C39 2.10, C37 2.10, C41 2.10, C15 2.15, 12 Si at 3.11 to 3.21"}, "bader_charges_e": {"Sn27": 1.61}, "gap_eV": {"r²SCAN+rVV10": 3.05, "HSE06-D3(BJ)": 3.63}, "band_edges_from_the_vacuum_eV": {"r²SCAN+rVV10": {"highest_filled": -6.15, "lowest_empty": -3.1}, "HSE06-D3(BJ)": {"highest_filled": -6.5, "lowest_empty": -2.87}}, "dipole_e_Å": -1.04, "positions_Å": "Si1 1.81 -0.06 17.89; Si3 -0.95 1.54 17.89; Si5 1.81 3.13 17.89; C15 0.89 1.54 17.53; Si25 3.59 -0.01 15.27; Si26 -1.81 -0.03 15.27; Sn27 0.89 1.54 15.39; Si29 -1.81 3.10 15.27; Si30 3.59 3.09 15.27; Si31 0.88 4.65 15.27; Si35 0.88 -1.58 15.27; C37 -0.08 -0.14 14.60; C39 2.83 1.54 14.60; C41 -0.08 3.22 14.60; Si49 -0.01 -0.02 12.73; Si51 2.69 1.54 12.73; Si53 -0.01 3.10 12.73"}, {"state": "Sn in the fifth atomic layer", "formula": "SnSi₅₉C₆₀H₂₄", "forms_relaxed_by_dft": 1, "bonded_neighbours_Å": {"Sn51": "C61 2.09, C63 2.09, C66 2.09, C39 2.10, 12 Si at 3.12 to 3.15"}, "bader_charges_e": {"Sn51": 1.6}, "gap_eV": {"r²SCAN+rVV10": 3.09, "HSE06-D3(BJ)": 3.67}, "band_edges_from_the_vacuum_eV": {"r²SCAN+rVV10": {"highest_filled": -6.15, "lowest_empty": -3.07}, "HSE06-D3(BJ)": {"highest_filled": -6.51, "lowest_empty": -2.84}}, "dipole_e_Å": -1.04, "positions_Å": "Si25 3.56 -0.02 15.35; Si27 0.87 1.54 15.35; Si30 3.56 3.09 15.35; C39 2.66 1.54 14.87; Si49 -0.04 -0.01 12.75; Si50 5.35 -0.03 12.75; Sn51 2.66 1.54 12.78; Si53 -0.04 3.08 12.75; Si54 5.35 3.11 12.75; Si56 2.68 4.65 12.75; Si59 2.68 -1.58 12.75; C61 3.64 -0.16 12.06; C63 0.70 1.54 12.06; C66 3.64 3.23 12.06; Si73 3.57 -0.03 10.20; Si75 0.86 1.54 10.20; Si78 3.57 3.10 10.20"}]}, "run_times": ["r²SCAN+rVV10 relaxation in our DFT code, with the learned potential PET-MAD choosing the steps, 3 runs (144 atoms): 55 to 147 s each on 16 vCPUs (AMD EPYC, Intel Xeon).", "r²SCAN+rVV10 single point in our DFT code, with a search for lower electronic states, 3 runs (144 atoms): 60 to 101 s each on 16 vCPUs (AMD EPYC).", "rev-vdW-DF2 single point in our DFT code, with a search for lower electronic states, 3 runs (144 atoms): 47 to 100 s each on 16 vCPUs (AMD EPYC, Intel Xeon).", "RPBE single point in our DFT code, with a search for lower electronic states, 3 runs (144 atoms): 75 to 122 s each on 16 vCPUs (Intel Xeon).", "HSE06-D3(BJ) single point in our DFT code, with a search for lower electronic states, 3 runs (144 atoms): 431 to 633 s each on 16 vCPUs (AMD EPYC, Intel Xeon, Intel Xeon 6975P-C).", "ωB97M-V single point in our DFT code, with a search for lower electronic states, 3 runs (144 atoms): 2,353 to 2,899 s each on 16 vCPUs (Intel Xeon)."]}